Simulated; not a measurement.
{"series": "Responses to fields and strains: Hf0.75Zr0.25O2 with n Ti on cation sites, in a cell of 32 formula units, stress-free", "what_changes": "the number n", "about": "These values are gathered from the members' own records, and the series may have further members that aren't given here. A pair of members is compared in the methods that have both. The methods disagree on it if two put it in opposite orders, each by more than any stated margin, and it's otherwise too close to tell if one is within that margin. Signs are counted likewise. A percentage is null where the mean size is within the margin. Agreement between methods doesn't show that they're right.", "quantities": [{"quantity": "the polar phase's mean static permittivity", "methods_and_checks": ["DFT, for one domain at 0 K, from structures that the learned potential PET-MAD proposed. Each functional has its own relaxations. Against measurements, the static permittivity of stress-free cells in r²SCAN+rVV10 had errors of −31 to +145% (8 values) in HfO2 and its alloys and −11 to +27% (6 values) in ZrO2 and its alloys."], "members": [{"member": "n = 0 (Hf24Zr8O64)", "r²SCAN+rVV10": 21.9, "r²SCAN": 22.6, "PBEsol": 23.2, "LDA": 21.9, "HSE06": 21.7}, {"member": "n = 1 (Hf23Zr8TiO64)", "r²SCAN+rVV10": 23.0, "r²SCAN": 24.0, "PBEsol": 24.5, "LDA": 22.8, "HSE06": 23.1}, {"member": "n = 2 (Hf23Zr7Ti2O64)", "r²SCAN+rVV10": 24.0, "r²SCAN": 25.2, "PBEsol": 25.5, "LDA": 23.6, "HSE06": 24.2}], "agreement": {"margin": 0.2, "all methods": {"on_each_member's_sign": {"agree": 3, "disagree": 0}, "on_each_pair's_order": {"agree": 3, "disagree": 0}}, "r²SCAN against r²SCAN+rVV10": {"on_each_member's_sign": {"agree": 3, "disagree": 0}, "on_each_pair's_order": {"agree": 3, "disagree": 0}, "mean_difference": 0.967, "mean_absolute_difference_as_percent_of_the_mean_size": 4.2, "mean_absolute_difference_in_changes_between_members_as_percent_of_their_mean_size": 23.8}, "PBEsol against r²SCAN+rVV10": {"on_each_member's_sign": {"agree": 3, "disagree": 0}, "on_each_pair's_order": {"agree": 3, "disagree": 0}, "mean_difference": 1.43, "mean_absolute_difference_as_percent_of_the_mean_size": 6.2, "mean_absolute_difference_in_changes_between_members_as_percent_of_their_mean_size": 9.5}, "LDA against r²SCAN+rVV10": {"on_each_member's_sign": {"agree": 3, "disagree": 0}, "on_each_pair's_order": {"agree": 3, "disagree": 0}, "mean_difference": -0.2, "mean_absolute_difference_as_percent_of_the_mean_size": 0.9, "mean_absolute_difference_in_changes_between_members_as_percent_of_their_mean_size": 19.0}, "HSE06 against r²SCAN+rVV10": {"on_each_member's_sign": {"agree": 3, "disagree": 0}, "on_each_pair's_order": {"agree": 3, "disagree": 0}, "mean_difference": 0.0333, "mean_absolute_difference_as_percent_of_the_mean_size": 0.7, "mean_absolute_difference_in_changes_between_members_as_percent_of_their_mean_size": 19.0}}}, {"quantity": "the polar phase's e33, in C/m²", "methods_and_checks": ["DFT, for one domain at 0 K, from structures that the learned potential PET-MAD proposed. Each functional has its own relaxations. Signs are for an axis along the polarisation, as counted from the fluorite structure. This quantity wasn't checked against measurements in HfO2 or ZrO2."], "members": [{"member": "n = 0 (Hf24Zr8O64)", "r²SCAN+rVV10": -1.46, "r²SCAN": -1.32, "PBEsol": -1.39, "LDA": -1.54, "HSE06": -1.32}, {"member": "n = 1 (Hf23Zr8TiO64)", "r²SCAN+rVV10": -1.56, "r²SCAN": -1.52, "PBEsol": -1.47, "LDA": -1.57, "HSE06": -1.57}, {"member": "n = 2 (Hf23Zr7Ti2O64)", "r²SCAN+rVV10": -1.64, "r²SCAN": -1.71, "PBEsol": -1.55, "LDA": -1.59, "HSE06": -1.75}], "agreement": {"margin": 0.015, "all methods": {"on_each_member's_sign": {"agree": 3, "disagree": 0}, "on_each_pair's_order": {"agree": 3, "disagree": 0}}, "r²SCAN against r²SCAN+rVV10": {"on_each_member's_sign": {"agree": 3, "disagree": 0}, "on_each_pair's_order": {"agree": 3, "disagree": 0}, "mean_difference": 0.0367, "mean_absolute_difference_as_percent_of_the_mean_size": 5.4, "mean_absolute_difference_in_changes_between_members_as_percent_of_their_mean_size": 116.7}, "PBEsol against r²SCAN+rVV10": {"on_each_member's_sign": {"agree": 3, "disagree": 0}, "on_each_pair's_order": {"agree": 3, "disagree": 0}, "mean_difference": 0.0833, "mean_absolute_difference_as_percent_of_the_mean_size": 5.4, "mean_absolute_difference_in_changes_between_members_as_percent_of_their_mean_size": 11.1}, "LDA against r²SCAN+rVV10": {"on_each_member's_sign": {"agree": 3, "disagree": 0}, "on_each_pair's_order": {"agree": 3, "disagree": 0}, "mean_difference": -0.0133, "mean_absolute_difference_as_percent_of_the_mean_size": 3.0, "mean_absolute_difference_in_changes_between_members_as_percent_of_their_mean_size": 72.2}, "HSE06 against r²SCAN+rVV10": {"on_each_member's_sign": {"agree": 3, "disagree": 0}, "on_each_pair's_order": {"agree": 3, "disagree": 0}, "mean_difference": 0.00667, "mean_absolute_difference_as_percent_of_the_mean_size": 5.6, "mean_absolute_difference_in_changes_between_members_as_percent_of_their_mean_size": 138.9}}}, {"quantity": "the polar phase's d33 with its plane clamped, in pm/V", "methods_and_checks": ["DFT, for one domain at 0 K, from structures that the learned potential PET-MAD proposed. Each functional has its own relaxations. Signs are for an axis along the polarisation, as counted from the fluorite structure. This quantity wasn't checked against measurements in HfO2 or ZrO2."], "members": [{"member": "n = 0 (Hf24Zr8O64)", "r²SCAN+rVV10": -3.64, "r²SCAN": -3.28, "PBEsol": -3.61, "LDA": -3.89, "HSE06": -3.21}, {"member": "n = 1 (Hf23Zr8TiO64)", "r²SCAN+rVV10": -3.95, "r²SCAN": -3.87, "PBEsol": -3.9, "LDA": -4.0, "HSE06": -4.0}, {"member": "n = 2 (Hf23Zr7Ti2O64)", "r²SCAN+rVV10": -4.2, "r²SCAN": -4.44, "PBEsol": -4.14, "LDA": -4.05, "HSE06": -4.56}], "agreement": {"margin": 0.05, "all methods": {"on_each_member's_sign": {"agree": 3, "disagree": 0}, "on_each_pair's_order": {"agree": 2, "disagree": 0, "too_close_to_tell": 1}}, "r²SCAN against r²SCAN+rVV10": {"on_each_member's_sign": {"agree": 3, "disagree": 0}, "on_each_pair's_order": {"agree": 3, "disagree": 0}, "mean_difference": 0.0667, "mean_absolute_difference_as_percent_of_the_mean_size": 5.8, "mean_absolute_difference_in_changes_between_members_as_percent_of_their_mean_size": 107.1}, "PBEsol against r²SCAN+rVV10": {"on_each_member's_sign": {"agree": 3, "disagree": 0}, "on_each_pair's_order": {"agree": 3, "disagree": 0}, "mean_difference": 0.0467, "mean_absolute_difference_as_percent_of_the_mean_size": 1.2, "mean_absolute_difference_in_changes_between_members_as_percent_of_their_mean_size": 5.4}, "LDA against r²SCAN+rVV10": {"on_each_member's_sign": {"agree": 3, "disagree": 0}, "on_each_pair's_order": {"agree": 2, "disagree": 0, "too_close_to_tell": 1}, "mean_difference": -0.05, "mean_absolute_difference_as_percent_of_the_mean_size": 3.8, "mean_absolute_difference_in_changes_between_members_as_percent_of_their_mean_size": 71.4}, "HSE06 against r²SCAN+rVV10": {"on_each_member's_sign": {"agree": 3, "disagree": 0}, "on_each_pair's_order": {"agree": 3, "disagree": 0}, "mean_difference": 0.00667, "mean_absolute_difference_as_percent_of_the_mean_size": 7.1, "mean_absolute_difference_in_changes_between_members_as_percent_of_their_mean_size": 141.1}}}, {"quantity": "the tetragonal phase's mean static permittivity", "methods_and_checks": ["DFT, for one domain at 0 K, from structures that the learned potential PET-MAD proposed. Each functional has its own relaxations. Against measurements, the static permittivity of stress-free cells in r²SCAN+rVV10 had errors of −31 to +145% (8 values) in HfO2 and its alloys and −11 to +27% (6 values) in ZrO2 and its alloys."], "members": [{"member": "n = 0 (Hf24Zr8O64)", "r²SCAN+rVV10": 68.9, "r²SCAN": 96.3, "PBEsol": 72.9, "LDA": 50.6, "HSE06": 71.1}, {"member": "n = 1 (Hf23Zr8TiO64)", "r²SCAN+rVV10": 68.2, "r²SCAN": 98.7, "PBEsol": 72.3, "LDA": 50.6, "HSE06": 72.2}, {"member": "n = 2 (Hf23Zr7Ti2O64)", "note": "In r²SCAN+rVV10, r²SCAN, PBEsol and HSE06 the tetragonal cell has distorted with the cell's own period, and only 70 to 73% of the Hf and Zr that could have eight bonds keep them. That can halve its permittivity. The other methods are in a less distorted form. In r²SCAN+rVV10 the tetragonal cell would deform if it were wholly free, so its permittivity is only that of a held cell. The other methods weren't tested for that. The tetragonal phase's ions don't respond linearly to fields of ±1 MV/cm in r²SCAN+rVV10, so its linear values may hold only for much smaller ones. The tetragonal phase's atoms moved further after its cell was relaxed, which leaves a stress of 0.6 GPa in LDA.", "PBEsol": 52.5, "LDA": 62.0, "HSE06": 48.0}]}, {"quantity": "the monoclinic phase's mean static permittivity", "methods_and_checks": ["DFT, for one domain at 0 K, from structures that the learned potential PET-MAD proposed. Each functional has its own relaxations. Against measurements, the static permittivity of stress-free cells in r²SCAN+rVV10 had errors of −31 to +145% (8 values) in HfO2 and its alloys and −11 to +27% (6 values) in ZrO2 and its alloys."], "members": [{"member": "n = 0 (Hf24Zr8O64)", "r²SCAN+rVV10": 17.9, "r²SCAN": 18.2, "PBEsol": 18.8, "LDA": 18.0, "HSE06": 17.5}, {"member": "n = 1 (Hf23Zr8TiO64)", "r²SCAN+rVV10": 18.5, "r²SCAN": 18.9, "PBEsol": 19.4, "LDA": 18.5, "HSE06": 18.3}, {"member": "n = 2 (Hf23Zr7Ti2O64)", "r²SCAN+rVV10": 19.0, "r²SCAN": 19.4, "PBEsol": 19.9, "LDA": 19.0, "HSE06": 18.9}], "agreement": {"margin": 0.2, "all methods": {"on_each_member's_sign": {"agree": 3, "disagree": 0}, "on_each_pair's_order": {"agree": 3, "disagree": 0}}, "r²SCAN against r²SCAN+rVV10": {"on_each_member's_sign": {"agree": 3, "disagree": 0}, "on_each_pair's_order": {"agree": 3, "disagree": 0}, "mean_difference": 0.367, "mean_absolute_difference_as_percent_of_the_mean_size": 2.0, "mean_absolute_difference_in_changes_between_members_as_percent_of_their_mean_size": 9.1}, "PBEsol against r²SCAN+rVV10": {"on_each_member's_sign": {"agree": 3, "disagree": 0}, "on_each_pair's_order": {"agree": 3, "disagree": 0}, "mean_difference": 0.9, "mean_absolute_difference_as_percent_of_the_mean_size": 4.9, "mean_absolute_difference_in_changes_between_members_as_percent_of_their_mean_size": 0.0}, "LDA against r²SCAN+rVV10": {"on_each_member's_sign": {"agree": 3, "disagree": 0}, "on_each_pair's_order": {"agree": 3, "disagree": 0}, "mean_difference": 0.0333, "mean_absolute_difference_as_percent_of_the_mean_size": 0.2, "mean_absolute_difference_in_changes_between_members_as_percent_of_their_mean_size": 9.1}, "HSE06 against r²SCAN+rVV10": {"on_each_member's_sign": {"agree": 3, "disagree": 0}, "on_each_pair's_order": {"agree": 3, "disagree": 0}, "mean_difference": -0.233, "mean_absolute_difference_as_percent_of_the_mean_size": 1.3, "mean_absolute_difference_in_changes_between_members_as_percent_of_their_mean_size": 27.3}}}]}